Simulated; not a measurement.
{"formula": "KCaP3O9", "space_group": "P-6c2", "property": "elastic stiffness", "method": {"name": "r²SCAN, from the stresses under strains of about 1% with the atoms relaxed, at 0 K", "program": "dft", "known_error": "In our tests of r²SCAN on semiconductors and insulators without moments, the bulk modulus was typically 6% from the measured one (167 crystals), and the shear modulus 4%, mostly too high (57)."}, "notes": ["The constants are the independent ones, in Voigt's notation, with x along a and y in the plane of a and b.", "The first three moduli are a polycrystal's, as Hill's means of Reuss's and Voigt's bounds, and they give the sound speeds and the Debye temperature. The hydrostatic bulk modulus is a single crystal's, in the limit of zero pressure. The minimum conductivity is Cahill's estimate of what vibrations alone would carry in the same solid fully disordered, at high temperature, and isn't the crystal's.", "An elastically stable crystal can still have unstable vibrations.", "The remaining notes are on the crystal's structure and ground state.", "The gap in r²SCAN is typically 20 to 30% too narrow, by our tests."], "values": {"bulk_modulus_GPa": 47.5, "shear_modulus_GPa": 22.3, "young_modulus_GPa": 57.9, "poisson_ratio": 0.3, "elastically_stable": true, "elastic_constants_GPa": {"C11": 76.4, "C12": 27.4, "C13": 35.8, "C33": 77.1, "C44": 22.0}, "density_g_per_cm3": 2.5, "hydrostatic_bulk_modulus_GPa": 47.4, "bulk_modulus_bounds_GPa": [47.4, 47.5], "shear_modulus_bounds_GPa": [22.2, 22.4], "universal_anisotropy_index": 0.06, "bulk_over_shear_modulus": 2.13, "young_moduli_along_x_y_z_GPa": [57.8, 57.8, 52.4], "linear_compressibilities_along_x_y_z_per_TPa": [7.59, 7.59, 5.92], "longitudinal_sound_speed_km_per_s": 5.55, "transverse_sound_speed_km_per_s": 2.98, "mean_sound_speed_km_per_s": 3.33, "debye_temperature_K": 403, "minimum_lattice_thermal_conductivity_W_per_m_K": 1.1}, "structure": {"cell": {"a": 6.813, "c": 10.429}, "sites": [["K", "2a", 0, 0, 0], ["Ca", "2c", "1/3", "2/3", 0], ["P", "6k", 0.4352, 0.0641, 0.25], ["O", "6k", 0.4402, 0.3016, 0.25], ["O", "12l", 0.0541, 0.3845, 0.1275]], "relaxed_in": "r²SCAN", "starting_structure": "a measured one from the Crystallography Open Database"}, "ground_state": {"method": "r²SCAN", "program": "dft", "energy_above_hull_meV_per_atom": 1, "magnetic_order": "none"}, "run_times": {"this_property": ["r²SCAN relaxation in a fixed cell for the elastic constants, 5 runs (28 atoms, 75 k-points): from 15 s (2 steps) to 53 s (7 steps) on 16 vCPUs (AMD EPYC), summing to 2.8 min."]}}